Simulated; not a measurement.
{"formula": "La3AlSe6", "space_group": "Cmc2_1", "property": "band gap", "method": {"name": "HSE06, without phonons or spin–orbit coupling, but for the values that name the coupling", "program": "dft", "known_error": "In our tests on 150 semiconductors to which it gave 1 to 4 eV, HSE06 missed the measured gap by 0.3 eV on average, and was up to about 1 eV too narrow in ionic ones."}, "notes": ["Coordinates of k are in the reciprocal axes of the conventional cell."], "values": {"band_gap_eV": 2.6, "gap_type": "direct", "valence_top_at": "zone-boundary point k = (0, 1, 0)", "conduction_bottom_at": "zone-boundary point k = (0, 1, 0)", "least_direct_gap_eV": 2.6, "band_gap_with_spin_orbit_eV": 2.58}, "structure": {"cell": {"a": 11.627, "b": 14.387, "c": 6.975}, "sites": [["La", "4a", 0, 0.1023, 0], ["La", "8b", 0.1838, 0.3998, 0.0842], ["Al", "4a", 0, 0.3016, 0.6285], ["Se", "4a", 0, 0.2821, 0.2888], ["Se", "4a", 0, 0.4577, 0.7604], ["Se", "8b", 0.1613, 0.0272, 0.2925], ["Se", "8b", 0.163, 0.2379, 0.79]], "relaxed_in": "r²SCAN+rVV10", "starting_structure": "a calculated one from the Alexandria database"}, "ground_state": {"method": "r²SCAN+rVV10", "program": "dft", "energy_above_hull_meV_per_atom": 24, "band_gap_eV": 2.17, "magnetic_order": "none"}, "notes_on_the_results": {"notes": ["The gap with spin–orbit coupling is HSE06's, less the 0.02 eV that the coupling takes from the gap in r²SCAN on this structure."]}, "run_times": {"this_property": ["HSE06 single point (20 atoms, 16 k-points): 31 s on 32 vCPUs (AMD EPYC).", "r²SCAN single point, 2 runs (20 atoms): 20 s (16 k-points) and 43 s (64 k-points) on 4 vCPUs (AMD EPYC).", "r²SCAN single point with band energies, 2 runs (20 atoms, 16 k-points): 23 s (bands at 26 k-points) and 32 s (bands at 46 k-points) on 16 vCPUs (AMD EPYC).", "r²SCAN+SOC single point with band energies (20 atoms, 16 k-points, with a search for the band edges over many further k-points): 3.4 min on 16 vCPUs (AMD EPYC).", "Together these used 90 vCPU-minutes.", "Of these, the runs added for a study of the band edges with spin–orbit coupling (methods run: r²SCAN, r²SCAN+SOC) used 74 vCPU-minutes.", "A calculation may also rest on runs that weren't added for it."]}}